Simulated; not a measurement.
{"material": "amorphous SiO₂/largely crystalline HfO₂ with an oxide layer of 50% Ag and 50% Tl", "family": "dipole layers between amorphous silica and largely crystalline hafnia", "design": {"dopant": "Ag", "codopant": "Tl", "share": 50}, "added_cations_1e14_per_cm2": {"Ag": 3.63, "Tl": 3.63}, "method": "Learned potentials made this structure. NEP89 quenched the two films, and PET-MAD relaxed them, and then, with every mass set to 25 u, melted the middle of the stack at 5000 K, held it at 3200 K for 4.5 ps, cooled it to 1400 K in 9 ps and then to 100 K, and relaxed it. r²SCAN at 500 eV (PAW, Γ point, dipole correction) then relaxed it for up to 12 steps, towards 0.12 eV/Å. Atoms tagged 0 stayed where the potentials put them, and those tagged 2 moved as one body. The undoped stacks' and crystalline oxides' values were calculated beforehand in the DFT code, with the same PAW files. A threshold shift is the vacuum step of a blank, which is the same stack with a layer of HfO₂, less this stack's.", "check_against_measurements": "This method missed its check: for six elements, differences between mean shifts were 0.32 V off, where 0.25 was allowed and predicting no change gives 0.44. That supports a large change's direction, and not its size. The other quantities are unchecked. No measured shift was compared for Ag. No measured shift was compared for Tl.", "limits": "There is no silicon channel, gate metal or fixed charge, and the layer was put at the interface by hand. The potentials have no explicit long-range electrostatics. PET-MAD's energies favour large dipoles more than r²SCAN's do, so it probably exaggerates differences between layers. The slab's free faces can set its gap. The melt's height is fixed by an assumed volume for each oxide, which the added thickness mostly repeats.", "note": "This is one small glass. Its step scatters from glass to glass by 0.6 to 1.2 V, depending on the layer, so only the mean of many is a prediction. A state's shares are as the DFT code divides it among the atoms, and another division would give other shares.", "zero_of_the_shifts": "The blank only adds HfO₂ to HfO₂, which should shift nothing, yet its vacuum step lies 0.26 ± 0.05 V from that of the stack with no layer, for an unknown cause. So the zero of these shifts is unsure by about that much, and those from the blank were mostly more negative than the measured ones.", "threshold_shift_of_all_cells_V": {"mean": -0.949, "standard_error": 0.081, "cells": 123, "mean_from_the_stack_with_no_layer": -0.672}, "r2SCAN": {"vacuum_step_hafnia_less_silica_eV": -0.423, "slab_gap_eV": 2.781, "highest_filled_state_shares": {"O": 0.57, "Si": 0.01, "Hf": 0.03, "Tl": 0.03, "Ag": 0.36}, "lowest_empty_state_shares": {"O": 0.32, "Si": 0.01, "Hf": 0.04, "Tl": 0.28, "Ag": 0.35}, "threshold_shift_V": -0.584, "largest_force_left_eV_per_angstrom": 0.272, "dopants": {"Ag": {"effective_coordination_number": 2.3, "oxygen_bond_angstrom": 2.287, "share_of_its_oxygens_on_Si": 0.25, "share_of_its_oxygens_on_Hf": 0.75}, "Tl": {"effective_coordination_number": 2.13, "oxygen_bond_angstrom": 2.382, "share_of_its_oxygens_on_Si": 0.29, "share_of_its_oxygens_on_Hf": 0.71}}, "Si_O_Si_bridges": 47, "oxygens_on_one_Si": 2, "O_O_bonds": 0}, "structure_from_the_learned_potentials": {"cell_angstrom": [10.5, 10.5, 29.0], "elements": "O Si O Si O O O O O O Si O Si O O O O Si O Si O O O Si O O Si O O O O Si Si Si O O Si O Si O O O O O O O Si Si Si O Si O Si Si O Si O O O O Si O Si Si O O O O O O Si O O Hf O O Hf Hf Hf Hf O Hf O O Hf O Hf Hf Hf Hf O Hf O O O Hf O O Hf Hf O O O O O O O O O O O Hf Hf O O O O O Hf O Hf Hf O Hf Hf O O O Hf O O O O O O O Hf O O O O O O O Tl Ag Tl O Ag Tl Ag O O Tl O Ag", "tags": "011100111010010010100100011001100000111000110001110100000111101111111011211212222112122221111221122112222122121211212221211211122221121111121211111111111111", "positions_angstrom": [[3.092, 1.121, 7.701], [0.346, 8.694, 11.456], [5.379, 5.904, 9.861], [5.86, 9.125, 10.929], [2.183, 6.984, 5.91], [3.866, 6.94, 7.95], [1.766, 2.187, 9.75], [10.21, 8.206, 10.04], [2.832, 0.766, 11.689], [9.058, 6.115, 8.619], [2.861, 9.891, 10.814], [5.565, 9.463, 7.543], [1.804, 0.98, 8.666], [0.233, 5.732, 10.557], [3.583, 2.873, 5.887], [0.832, 9.074, 6.548], [9.473, 1.567, 10.098], [8.568, 6.41, 7.109], [1.984, 10.099, 9.474], [7.041, 9.083, 8.104], [3.903, 4.361, 8.184], [10.47, 7.528, 12.533], [1.005, 6.893, 8.222], [4.42, 4.039, 6.67], [9.868, 6.897, 6.219], [5.649, 7.764, 11.769], [6.821, 1.326, 11.907], [9.535, 0.22, 5.54], [8.294, 2.97, 8.17], [0.559, 2.056, 12.127], [4.366, 9.512, 10.436], [8.001, 0.454, 6.073], [0.483, 0.132, 6.275], [3.167, 1.306, 6.096], [6.786, 10.088, 5.335], [8.024, 4.979, 6.486], [3.008, 5.021, 11.759], [7.643, 4.162, 13.894], [8.161, 4.566, 12.399], [7.524, 7.674, 7.351], [7.779, 2.079, 5.894], [0.487, 0.898, 7.722], [6.9, 8.906, 9.697], [7.14, 5.747, 11.924], [7.997, 10.326, 7.602], [5.934, 3.531, 6.876], [3.774, 6.914, 6.306], [8.226, 2.59, 9.79], [2.005, 2.131, 11.358], [1.984, 8.742, 11.56], [7.532, 3.424, 6.818], [4.482, 5.453, 12.299], [3.947, 5.738, 9.057], [5.308, 9.598, 5.946], [4.627, 8.132, 5.594], [0.841, 7.464, 6.698], [4.285, 0.281, 5.528], [6.897, 1.778, 10.298], [6.47, 10.22, 11.923], [10.21, 10.108, 11.842], [9.777, 1.16, 11.642], [4.343, 5.45, 5.842], [10.364, 6.731, 9.353], [5.679, 6.187, 11.439], [8.357, 3.753, 10.971], [1.805, 5.632, 12.66], [2.847, 3.417, 11.818], [2.865, 5.626, 10.248], [8.41, 1.378, 12.492], [1.712, 0.873, 5.463], [0.306, 5.973, 12.157], [9.667, 5.08, 12.822], [3.755, 3.073, 21.658], [6.515, 8.302, 18.031], [5.14, 1.342, 19.725], [8.955, 8.319, 23.613], [1.568, 8.528, 18.124], [10.252, 3.068, 23.241], [2.341, 8.32, 22.14], [5.004, 3.068, 23.242], [6.476, 10.068, 21.851], [6.576, 1.373, 18.156], [5.389, 3.133, 17.973], [9.004, 6.567, 21.655], [9.221, 10.014, 19.439], [8.955, 1.321, 23.613], [10.252, 6.568, 23.241], [10.253, 10.067, 23.242], [7.589, 1.318, 22.137], [1.311, 4.668, 18.124], [2.625, 8.372, 19.952], [3.988, 3.077, 19.536], [7.838, 6.502, 17.992], [9.004, 10.067, 21.656], [3.706, 8.321, 23.616], [6.504, 4.799, 18.445], [0.21, 10.199, 17.929], [3.706, 4.825, 23.617], [2.34, 4.821, 22.141], [3.899, 6.516, 19.507], [5.124, 4.806, 19.909], [0.896, 4.818, 23.663], [3.706, 1.322, 23.615], [8.955, 4.82, 23.614], [1.227, 6.57, 21.852], [7.871, 1.292, 19.854], [9.006, 3.069, 21.654], [6.149, 8.318, 23.661], [10.342, 8.062, 19.145], [6.477, 3.068, 21.852], [7.826, 4.8, 20.035], [5.003, 10.068, 23.242], [1.346, 1.334, 18.504], [2.606, 3.021, 18.007], [6.148, 1.318, 23.664], [5.434, 10.119, 17.905], [1.226, 3.069, 21.854], [1.227, 10.07, 21.853], [7.59, 4.818, 22.137], [10.374, 1.268, 19.893], [2.339, 1.32, 22.141], [9.07, 6.565, 19.573], [7.885, 8.327, 19.979], [7.589, 8.319, 22.138], [4.116, 10.077, 19.535], [2.595, 4.772, 19.981], [2.623, 1.365, 20.062], [3.755, 10.07, 21.657], [5.003, 6.568, 23.241], [6.476, 6.568, 21.85], [3.755, 6.571, 21.657], [6.17, 8.068, 16.036], [7.897, 3.188, 17.994], [0.897, 8.319, 23.665], [0.282, 5.262, 16.555], [2.729, 10.237, 18.065], [9.234, 3.029, 19.488], [5.125, 8.261, 19.581], [10.322, 4.927, 19.474], [0.897, 1.318, 23.665], [2.356, 6.53, 18.112], [6.148, 4.817, 23.663], [5.254, 6.358, 17.924], [6.799, 1.359, 16.087], [5.17, 10.311, 15.014], [9.058, 4.253, 15.643], [5.406, 3.377, 14.698], [0.106, 2.865, 17.954], [0.612, 9.93, 15.294], [8.783, 0.761, 15.539], [3.937, 7.814, 16.079], [1.793, 8.311, 16.13], [5.827, 2.119, 12.803], [9.982, 7.169, 15.54], [7.948, 9.964, 17.909], [6.923, 6.255, 15.063]]}, "structure_after_r2SCAN": {"cell_angstrom": [10.5, 10.5, 29.0], "elements": "O Si O Si O O O O O O Si O Si O O O O Si O Si O O O Si O O Si O O O O Si Si Si O O Si O Si O O O O O O O Si Si Si O Si O Si Si O Si O O O O Si O Si Si O O O O O O Si O O Hf O O Hf Hf Hf Hf O Hf O O Hf O Hf Hf Hf Hf O Hf O O O Hf O O Hf Hf O O O O O O O O O O O Hf Hf O O O O O Hf O Hf Hf O Hf Hf O O O Hf O O O O O O O Hf O O O O O O O Tl Ag Tl O Ag Tl Ag O O Tl O Ag", "tags": "011100111010010010100100011001100000111000110001110100000111101111111011211212222112122221111221122112222122121211212221211211122221121111121211111111111111", "positions_angstrom": [[3.092, 1.121, 7.701], [0.338, 8.672, 11.431], [5.371, 5.874, 9.851], [5.864, 9.038, 10.93], [2.183, 6.984, 5.91], [3.866, 6.94, 7.95], [1.744, 2.188, 9.734], [10.196, 8.211, 10.013], [2.79, 0.752, 11.668], [9.058, 6.115, 8.619], [2.854, 9.867, 10.812], [5.565, 9.463, 7.543], [1.804, 0.98, 8.666], [0.224, 5.743, 10.573], [3.583, 2.873, 5.887], [0.832, 9.074, 6.548], [9.458, 1.435, 10.038], [8.568, 6.41, 7.109], [2.009, 10.091, 9.452], [7.041, 9.083, 8.104], [3.903, 4.361, 8.184], [10.422, 7.53, 12.514], [1.005, 6.893, 8.222], [4.42, 4.039, 6.67], [9.868, 6.897, 6.219], [5.706, 7.678, 11.768], [6.783, 1.246, 11.824], [9.535, 0.22, 5.54], [8.294, 2.97, 8.17], [0.503, 2.037, 12.081], [4.361, 9.451, 10.482], [8.001, 0.454, 6.073], [0.483, 0.132, 6.275], [3.167, 1.306, 6.096], [6.786, 10.088, 5.335], [8.024, 4.979, 6.486], [2.955, 5.02, 11.74], [7.667, 3.599, 13.534], [8.187, 4.4, 12.283], [7.524, 7.674, 7.351], [7.779, 2.079, 5.894], [0.487, 0.898, 7.722], [6.88, 8.852, 9.677], [7.107, 5.559, 11.878], [7.997, 10.326, 7.602], [5.934, 3.531, 6.876], [3.774, 6.914, 6.306], [8.259, 2.518, 9.743], [1.959, 2.118, 11.345], [1.97, 8.706, 11.529], [7.532, 3.424, 6.818], [4.435, 5.432, 12.275], [3.947, 5.738, 9.057], [5.308, 9.598, 5.946], [4.627, 8.132, 5.594], [0.841, 7.464, 6.698], [4.285, 0.281, 5.528], [6.893, 1.766, 10.243], [6.513, 10.133, 11.882], [10.214, 10.077, 11.866], [9.741, 1.108, 11.607], [4.343, 5.45, 5.842], [10.362, 6.723, 9.355], [5.683, 6.102, 11.435], [8.51, 3.719, 10.82], [1.762, 5.623, 12.661], [2.789, 3.414, 11.802], [2.842, 5.631, 10.229], [8.351, 1.297, 12.397], [1.712, 0.873, 5.463], [0.25, 5.962, 12.182], [9.587, 5.089, 12.82], [2.635, 2.667, 21.204], [5.378, 7.93, 17.66], [4.012, 0.963, 19.309], [7.836, 7.914, 23.159], [0.427, 8.11, 17.628], [9.132, 2.662, 22.787], [1.221, 7.915, 21.686], [3.884, 2.663, 22.789], [5.356, 9.663, 21.397], [5.432, 0.996, 17.783], [4.27, 2.742, 17.54], [7.885, 6.162, 21.201], [8.123, 9.608, 18.991], [7.835, 0.916, 23.159], [9.132, 6.162, 22.787], [9.134, 9.662, 22.788], [6.47, 0.913, 21.683], [0.229, 4.29, 17.706], [1.498, 7.983, 19.488], [2.856, 2.69, 19.089], [6.746, 6.113, 17.534], [7.884, 9.662, 21.202], [2.587, 7.916, 23.162], [5.381, 4.404, 18.001], [-0.929, 9.797, 17.483], [2.586, 4.42, 23.163], [1.22, 4.416, 21.687], [2.782, 6.141, 19.081], [4.003, 4.418, 19.451], [-0.223, 4.413, 23.209], [2.586, 0.916, 23.162], [7.836, 4.415, 23.16], [0.107, 6.165, 21.398], [6.752, 0.901, 19.418], [7.886, 2.663, 21.201], [5.029, 7.912, 23.207], [9.211, 7.663, 18.698], [5.358, 2.662, 21.398], [6.71, 4.4, 19.575], [3.884, 9.662, 22.788], [0.222, 0.92, 18.035], [1.488, 2.611, 17.553], [5.028, 0.913, 23.21], [4.312, 9.745, 17.516], [0.107, 2.663, 21.4], [0.107, 9.665, 21.399], [6.471, 4.413, 21.684], [9.259, 0.874, 19.438], [1.219, 0.914, 21.688], [7.969, 6.155, 19.125], [6.756, 7.932, 19.508], [6.47, 7.914, 21.684], [2.95, 9.69, 19.091], [1.484, 4.356, 19.543], [1.498, 0.945, 19.595], [2.635, 9.664, 21.204], [3.883, 6.162, 22.787], [5.356, 6.163, 21.397], [2.636, 6.166, 21.203], [4.986, 7.802, 15.661], [6.791, 2.78, 17.554], [-0.222, 7.913, 23.211], [-0.776, 4.97, 16.214], [1.599, 9.825, 17.582], [8.13, 2.636, 19.061], [3.996, 7.887, 19.178], [9.208, 4.52, 19.041], [-0.222, 0.912, 23.211], [1.283, 6.118, 17.703], [5.028, 4.412, 23.209], [4.163, 6.012, 17.512], [5.627, 1.014, 15.663], [3.878, 9.965, 14.762], [8.108, 3.279, 15.636], [5.402, 3.062, 14.468], [-1.022, 2.468, 17.488], [-0.804, 8.978, 14.582], [7.516, -0.114, 15.193], [2.763, 7.356, 15.584], [0.653, 7.811, 15.696], [5.616, 1.932, 12.617], [8.379, 6.431, 15.159], [6.83, 9.607, 17.456], [5.187, 5.677, 15.109]]}, "run_times": ["melt and quench of 2 cells with the learned potential PET-MAD, 64 runs (156 atoms): 1,989 to 6,281 s each on 4 vCPUs (AMD EPYC, Intel Xeon).", "r²SCAN relaxation, 124 runs (156 atoms): 122 to 889 s each on 16 vCPUs (AMD EPYC, Intel Xeon).", "HSE06 single point, 4 runs (156 atoms): 450 to 810 s each on 16 vCPUs (AMD EPYC, Intel Xeon)."]}